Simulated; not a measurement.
{"formula": "Zr5Ni2Al", "space_group": "I4/mmm", "property": "plasma frequency and Fermi velocity", "method": {"name": "r²SCAN", "program": "The DFT code and BoltzTraP2 26.3.1", "known_error": "In our tests on 28 metals, its plasma frequencies missed the measured ones by 13% in the median and were mostly too high, most of all in the magnets Fe and FeSn, at 1.7 and 2.6 times the measured."}, "notes": ["BoltzTraP2 interpolated the bands from 462 irreducible k-points. The sums over the Fermi surface are at 300 K, without spin–orbit coupling. The plasma frequency is Drude's, unscreened. All electrons are taken to have one mean free path λ, which isn't calculated. Correlations that make electrons heavier are left out.", "These are the figures of the magnetic order that is given, and can change much with that order."], "caution": "The crystal's structure or ground state is in some doubt; see the notes after the results.", "structure": {"cell": {"a": 4.372, "c": 15.587}, "sites": [["Zr", "2a", 0, 0, 0], ["Zr", "8g", 0, 0.5, 0.1405], ["Ni", "4e", 0, 0, 0.2471], ["Al", "2b", 0, 0, 0.5]], "relaxed_in": "r²SCAN", "starting_structure": "a calculated one from the Alexandria database"}, "values": {"plasma_frequency_eV": 3.09, "rms_fermi_velocity_1e5_m_per_s": 3.06, "resistivity_times_mean_free_path_1e-16_ohm_m2": 17.1, "lowest_plasma_frequency_eV": 1.81, "highest_plasma_frequency_eV": 3.56, "resistivity_times_mean_free_path_along_best_axis_1e-16_ohm_m2": 13.3, "resistivity_times_mean_free_path_along_worst_axis_1e-16_ohm_m2": 40.0}, "ground_state": {"method": "r²SCAN", "program": "dft", "energy_above_hull_meV_per_atom": 107, "magnetic_order": "antiferromagnetic"}, "notes_on_the_results": {"notes": ["The plasma frequency is 3.56 eV in the ab plane and 1.81 along c, with a root mean square of 3.09. On their own k-mesh, these sums have 0.72 states per eV and atom at the Fermi level.", "The resistivity times λ is 13.3 × 10⁻¹⁶ Ω m² in the ab plane and 40.0 along c, with a harmonic mean of 17.1.", "The remaining notes are on the crystal's structure and ground state.", "DFT often gives a metal weak moments that the real one lacks, so this one's may not be real."]}, "run_times": {"this_property": ["r²SCAN single point with band energies, 8 runs (16 atoms, 288 k-points, spin-polarised): from 23 s (bands at 40 k-points) to 3.6 min (bands at 320 k-points) on 16 vCPUs, summing to 9.3 min.", "BoltzTraP2, band interpolation and Boltzmann transport, 4 runs (16 atoms): from 4 s (26 bands, 40 irreducible k-points) to 6 s (26 bands, 462 irreducible k-points) on 4 vCPUs (Intel Xeon), summing to 19 s.", "Together these used 2.5 vCPU-hours."]}}